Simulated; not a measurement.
{"material": "amorphous SiO₂/largely crystalline HfO₂ with an oxide layer of 75% Al and 25% Zr", "family": "dipole layers between amorphous silica and largely crystalline hafnia", "design": {"dopant": "Al", "codopant": "Zr", "share": 25}, "added_cations_1e14_per_cm2": {"Al": 5.44, "Zr": 1.81}, "method": "Learned potentials made this structure. NEP89 quenched the two films, and PET-MAD relaxed them, and then, with every mass set to 25 u, melted the middle of the stack at 5000 K, held it at 3200 K for 4.5 ps, cooled it to 1400 K in 9 ps and then to 100 K, and relaxed it. r²SCAN at 500 eV (PAW, Γ point, dipole correction) then relaxed it for up to 12 steps, towards 0.12 eV/Å. Atoms tagged 0 stayed where the potentials put them, and those tagged 2 moved as one body. The undoped stacks' and crystalline oxides' values were calculated beforehand in the DFT code, with the same PAW files. A threshold shift is the vacuum step of a blank, which is the same stack with a layer of HfO₂, less this stack's.", "check_against_measurements": "This method missed its check: for six elements, differences between mean shifts were 0.32 V off, where 0.25 was allowed and predicting no change gives 0.44. That supports a large change's direction, and not its size. The other quantities are unchecked. Measured with Al alone, in other stacks: +40 mV for each 10¹⁴/cm² (Suarez-Segovia et al., IEEE Electron Device Letters), and +0.12 V for 0.56 nm of its oxide (Zheng et al., IEEE Transactions on Electron Devices, 2022). No measured shift was compared for Zr.", "limits": "There is no silicon channel, gate metal or fixed charge, and the layer was put at the interface by hand. The potentials have no explicit long-range electrostatics. PET-MAD's energies favour large dipoles more than r²SCAN's do, so it probably exaggerates differences between layers. The slab's free faces can set its gap. The melt's height is fixed by an assumed volume for each oxide, which the added thickness mostly repeats.", "note": "This is one small glass. Its step scatters from glass to glass by 0.6 to 1.2 V, depending on the layer, so only the mean of many is a prediction. A state's shares are as the DFT code divides it among the atoms, and another division would give other shares.", "zero_of_the_shifts": "The blank only adds HfO₂ to HfO₂, which should shift nothing, yet its vacuum step lies 0.26 ± 0.05 V from that of the stack with no layer, for an unknown cause. So the zero of these shifts is unsure by about that much, and those from the blank were mostly more negative than the measured ones.", "threshold_shift_of_all_cells_V": {"mean": 0.137, "standard_error": 0.077, "cells": 126, "mean_from_the_stack_with_no_layer": 0.397}, "r2SCAN": {"vacuum_step_hafnia_less_silica_eV": -1.702, "slab_gap_eV": 4.144, "highest_filled_state_shares": {"O": 0.96, "Si": 0.0, "Hf": 0.02, "Al": 0.01, "Zr": 0.01}, "lowest_empty_state_shares": {"O": 0.47, "Si": 0.0, "Hf": 0.49, "Al": 0.02, "Zr": 0.02}, "threshold_shift_V": 0.241, "largest_force_left_eV_per_angstrom": 0.084, "dopants": {"Al": {"effective_coordination_number": 4.27, "oxygen_bond_angstrom": 1.819, "share_of_its_oxygens_on_Si": 0.33, "share_of_its_oxygens_on_Hf": 0.67}, "Zr": {"effective_coordination_number": 5.02, "oxygen_bond_angstrom": 2.09, "share_of_its_oxygens_on_Si": 0.45, "share_of_its_oxygens_on_Hf": 0.45}}, "Si_O_Si_bridges": 42, "oxygens_on_one_Si": 12, "O_O_bonds": 0}, "structure_from_the_learned_potentials": {"cell_angstrom": [10.5, 10.5, 29.0], "elements": "O Si O O O O O O O O O O O Si Si Si O O Si Si O O O O Si Si O Si Si O Si O Si O O O O Si O Si Si O O O Si O O O O O Si O O O O O O O Si O Si O Si O O Si Si Si Si O O O Hf O O Hf Hf O O O O O O O O O O O O Hf O O O Hf O Hf O O O O O O Hf O Hf O O Hf Hf Hf O O Hf O O O Hf Hf O O O O Hf O Hf Hf O Hf O Hf O Hf O O Hf Hf O O O Hf O O O Hf O O O Al Al Zr O O O Zr O Al O Al Al O O O O O Al", "tags": "011001110001000011001101111100011001001110000010100101100001111000110011111211222221112122211112112122211122112122221122112121221122211222111212111111111111111111111", "positions_angstrom": [[9.02, 7.674, 6.34], [7.028, 4.99, 14.724], [3.564, 7.75, 10.726], [6.569, 7.898, 8.949], [5.704, 0.952, 7.991], [3.811, 7.39, 15.872], [6.813, 5.724, 13.302], [2.251, 1.595, 10.257], [7.184, 9.766, 6.402], [5.627, 4.313, 5.773], [6.888, 3.154, 7.658], [1.204, 1.543, 12.894], [9.786, 10.264, 6.299], [10.114, 6.482, 6.678], [3.222, 9.884, 6.62], [6.782, 3.162, 6.03], [10.223, 8.293, 13.14], [3.38, 4.783, 15.647], [4.653, 4.762, 7.039], [9.652, 3.538, 6.314], [5.837, 6.074, 10.715], [0.908, 7.309, 10.856], [3.261, 10.345, 8.172], [5.531, 2.48, 10.068], [5.609, 5.554, 12.22], [2.137, 7.913, 10.001], [1.819, 9.5, 10.008], [10.082, 7.367, 11.751], [9.175, 4.836, 8.936], [6.327, 1.685, 5.539], [5.993, 0.391, 6.467], [7.166, 9.862, 10.651], [3.967, 8.014, 12.286], [0.166, 2.249, 6.172], [3.303, 5.57, 6.615], [10.087, 5.844, 12.411], [5.41, 5.811, 8.005], [2.508, 6.942, 7.032], [5.236, 9.067, 12.301], [5.178, 2.44, 11.659], [7.846, 8.707, 9.721], [2.224, 7.022, 8.624], [3.272, 8.268, 6.539], [9.987, 6.098, 8.27], [8.67, 9.215, 6.83], [1.891, 0.118, 5.998], [8.805, 7.828, 10.795], [4.352, 3.371, 7.876], [6.029, 1.185, 12.34], [10.084, 5.055, 5.867], [0.534, 0.724, 6.702], [9.657, 3.322, 12.722], [1.067, 7.062, 6.32], [2.718, 8.565, 13.104], [5.488, 3.939, 12.17], [8.748, 9.251, 8.452], [8.274, 3.358, 5.458], [9.363, 3.619, 7.897], [5.638, 2.512, 8.464], [3.661, 2.252, 12.172], [6.518, 10.062, 12.155], [4.433, 6.509, 12.804], [10.429, 4.339, 11.776], [4.597, 10.316, 5.899], [0.81, 0.624, 8.331], [6.348, 6.304, 9.205], [2.088, 2.276, 11.758], [2.694, 6.267, 15.742], [2.168, 0.381, 9.221], [7.698, 5.417, 9.2], [8.056, 7.967, 15.313], [9.821, 4.363, 10.298], [0.339, 7.586, 17.827], [3.876, 0.023, 17.937], [8.808, 1.252, 19.028], [2.06, 0.775, 23.109], [2.14, 9.852, 19.292], [0.349, 6.068, 19.311], [3.809, 7.174, 23.541], [3.809, 9.981, 23.482], [7.308, 9.983, 23.489], [7.311, 1.924, 23.54], [3.81, 4.731, 23.487], [9.321, 6.073, 17.215], [7.322, 3.573, 19.766], [1.56, 6.033, 16.94], [9.049, 4.778, 21.533], [3.841, 8.941, 19.958], [9.058, 7.499, 21.726], [9.058, 0.777, 23.112], [5.558, 10.026, 21.528], [7.637, 9.82, 13.277], [0.19, 7.954, 15.759], [5.51, 9.784, 19.262], [0.348, 8.853, 19.862], [2.06, 6.026, 23.114], [7.192, 6.03, 18.838], [8.314, 1.787, 14.454], [9.048, 10.027, 21.528], [9.268, 3.456, 17.804], [7.307, 4.734, 23.495], [5.558, 4.778, 21.532], [5.56, 0.776, 23.113], [5.837, 8.642, 17.553], [5.504, 5.035, 19.442], [7.295, 9.091, 19.899], [3.809, 1.922, 23.539], [0.31, 3.362, 22.014], [0.26, 2.155, 18.283], [2.078, 4.936, 19.367], [2.057, 4.773, 21.531], [0.249, 10.487, 17.882], [3.811, 8.612, 22.011], [2.06, 2.247, 21.722], [5.56, 7.499, 21.728], [2.057, 10.022, 21.526], [4.029, 9.34, 16.253], [9.054, 4.905, 19.1], [0.307, 9.981, 23.479], [0.31, 7.174, 23.539], [3.783, 3.484, 19.914], [0.976, 1.77, 16.195], [0.31, 8.611, 22.01], [5.748, 1.296, 19.122], [7.309, 3.367, 22.016], [9.105, 9.835, 19.378], [7.311, 7.175, 23.542], [3.81, 3.363, 22.013], [0.297, 3.508, 19.88], [6.534, 1.514, 15.098], [0.311, 1.922, 23.538], [9.058, 6.028, 23.117], [5.562, 2.249, 21.728], [8.908, 8.452, 17.955], [7.388, 7.347, 17.032], [5.56, 6.027, 23.117], [9.06, 2.251, 21.725], [0.308, 4.732, 23.485], [6.078, 3.576, 14.864], [3.92, 2.128, 18.333], [3.772, 5.972, 19.208], [2.059, 7.496, 21.724], [0.759, 3.963, 15.103], [7.309, 8.616, 22.014], [1.704, 6.522, 14.463], [6.282, 5.691, 16.027], [1.485, 3.809, 11.62], [8.926, 9.11, 14.255], [4.954, 4.126, 16.17], [10.226, 2.146, 14.208], [2.101, 1.361, 19.107], [6.972, 1.801, 16.915], [5.278, 10.426, 15.238], [10.287, 5.769, 15.366], [2.111, 8.502, 17.862], [2.162, 3.292, 16.059], [5.277, 3.826, 17.871], [0.728, 10.459, 16.131], [7.317, 2.181, 18.588], [2.149, 9.68, 15.42], [3.823, 2.501, 16.3], [1.967, 3.546, 17.844], [8.598, 4.828, 14.918], [10.032, 10.412, 14.848], [1.407, 8.346, 14.273]]}, "structure_after_r2SCAN": {"cell_angstrom": [10.5, 10.5, 29.0], "elements": "O Si O O O O O O O O O O O Si Si Si O O Si Si O O O O Si Si O Si Si O Si O Si O O O O Si O Si Si O O O Si O O O O O Si O O O O O O O Si O Si O Si O O Si Si Si Si O O O Hf O O Hf Hf O O O O O O O O O O O O Hf O O O Hf O Hf O O O O O O Hf O Hf O O Hf Hf Hf O O Hf O O O Hf Hf O O O O Hf O Hf Hf O Hf O Hf O Hf O O Hf Hf O O O Hf O O O Hf O O O Al Al Zr O O O Zr O Al O Al Al O O O O O Al", "tags": "011001110001000011001101111100011001001110000010100101100001111000110011111211222221112122211112112122211122112122221122112121221122211222111212111111111111111111111", "positions_angstrom": [[9.02, 7.674, 6.34], [7.18, 4.9, 14.548], [3.617, 7.708, 10.645], [6.569, 7.898, 8.949], [5.704, 0.952, 7.991], [3.96, 7.305, 15.609], [6.936, 5.679, 13.152], [2.303, 1.635, 10.192], [7.184, 9.766, 6.402], [5.627, 4.313, 5.773], [6.888, 3.154, 7.658], [1.248, 1.483, 12.777], [9.786, 10.264, 6.299], [10.114, 6.482, 6.678], [3.222, 9.884, 6.62], [6.782, 3.162, 6.03], [10.285, 8.32, 13.002], [3.522, 4.71, 15.365], [4.653, 4.762, 7.039], [9.652, 3.538, 6.314], [5.812, 6.07, 10.685], [0.931, 7.277, 10.795], [3.261, 10.345, 8.172], [5.568, 2.474, 10.066], [5.64, 5.551, 12.183], [2.167, 7.917, 9.981], [1.847, 9.507, 10.031], [10.108, 7.346, 11.675], [9.175, 4.836, 8.936], [6.327, 1.685, 5.539], [5.993, 0.391, 6.467], [7.237, 9.889, 10.615], [4.043, 8.01, 12.186], [0.166, 2.249, 6.172], [3.303, 5.57, 6.615], [10.163, 5.839, 12.404], [5.41, 5.811, 8.005], [2.508, 6.942, 7.032], [5.298, 9.063, 12.179], [5.197, 2.443, 11.641], [7.855, 8.695, 9.699], [2.224, 7.022, 8.624], [3.272, 8.268, 6.539], [9.987, 6.098, 8.27], [8.67, 9.215, 6.83], [1.891, 0.118, 5.998], [8.802, 7.779, 10.758], [4.352, 3.371, 7.876], [6.077, 1.196, 12.326], [10.084, 5.055, 5.867], [0.534, 0.724, 6.702], [9.719, 3.291, 12.609], [1.067, 7.062, 6.32], [2.779, 8.592, 12.944], [5.432, 3.952, 12.14], [8.748, 9.251, 8.452], [8.274, 3.358, 5.458], [9.363, 3.619, 7.897], [5.638, 2.512, 8.464], [3.695, 2.193, 12.155], [6.563, 10.069, 12.096], [4.511, 6.542, 12.792], [10.507, 4.339, 11.732], [4.597, 10.316, 5.899], [0.81, 0.624, 8.331], [6.348, 6.304, 9.205], [2.14, 2.271, 11.698], [2.838, 6.194, 15.47], [2.168, 0.381, 9.221], [7.698, 5.417, 9.2], [8.2, 7.861, 15.086], [9.88, 4.401, 10.272], [0.51, 7.518, 17.59], [4.03, -0.035, 17.696], [8.951, 1.191, 18.723], [2.25, 0.714, 22.816], [2.321, 9.797, 19.023], [0.532, 5.988, 19.052], [3.998, 7.113, 23.247], [3.998, 9.92, 23.188], [7.497, 9.922, 23.196], [7.5, 1.863, 23.246], [3.999, 4.67, 23.193], [9.489, 6.018, 16.969], [7.504, 3.493, 19.465], [1.724, 5.966, 16.685], [9.239, 4.717, 21.24], [4.023, 8.865, 19.673], [9.248, 7.438, 21.432], [9.248, 0.716, 22.818], [5.747, 9.965, 21.234], [7.659, 9.839, 13.243], [0.341, 7.906, 15.548], [5.684, 9.724, 18.993], [0.524, 8.779, 19.578], [2.249, 5.964, 22.82], [7.371, 5.963, 18.598], [8.406, 1.737, 14.235], [9.238, 9.965, 21.234], [9.485, 3.409, 17.496], [7.497, 4.672, 23.201], [5.748, 4.716, 21.239], [5.75, 0.715, 22.819], [5.989, 8.57, 17.297], [5.68, 4.954, 19.152], [7.473, 9.03, 19.617], [3.999, 1.861, 23.246], [0.5, 3.301, 21.72], [0.425, 2.102, 18.021], [2.266, 4.872, 19.08], [2.246, 4.712, 21.237], [0.428, 10.436, 17.66], [4.001, 8.55, 21.717], [2.25, 2.186, 21.428], [5.749, 7.438, 21.434], [2.246, 9.961, 21.233], [4.151, 9.241, 16.038], [9.24, 4.831, 18.811], [0.497, 9.92, 23.185], [0.5, 7.113, 23.246], [3.965, 3.42, 19.63], [1.13, 1.729, 15.964], [0.5, 8.55, 21.716], [5.896, 1.238, 18.871], [7.499, 3.306, 21.723], [9.28, 9.782, 19.095], [7.5, 7.114, 23.248], [4.0, 3.301, 21.72], [0.483, 3.441, 19.598], [6.632, 1.408, 14.825], [0.501, 1.861, 23.245], [9.248, 5.967, 22.823], [5.751, 2.188, 21.434], [9.075, 8.394, 17.692], [7.54, 7.279, 16.812], [5.75, 5.966, 22.824], [9.249, 2.189, 21.432], [0.498, 4.671, 23.191], [6.236, 3.497, 14.647], [4.073, 2.06, 18.048], [3.96, 5.901, 18.91], [2.249, 7.435, 21.43], [0.903, 3.928, 14.877], [7.498, 8.555, 21.72], [1.827, 6.481, 14.216], [6.436, 5.614, 15.838], [1.565, 3.819, 11.588], [9.014, 9.101, 14.118], [5.084, 4.035, 15.907], [10.302, 2.114, 14.083], [2.268, 1.303, 18.848], [7.087, 1.676, 16.651], [5.364, 10.322, 15.012], [10.422, 5.72, 15.11], [2.282, 8.439, 17.597], [2.32, 3.237, 15.784], [5.442, 3.734, 17.594], [0.875, 10.422, 15.92], [7.442, 2.09, 18.307], [2.278, 9.648, 15.223], [3.975, 2.426, 16.011], [2.168, 3.479, 17.569], [8.742, 4.719, 14.739], [10.115, 10.387, 14.716], [1.502, 8.319, 14.104]]}, "run_times": ["melt and quench of 2 cells with the learned potential PET-MAD, 64 runs (165 atoms): 2,112 to 6,407 s each on 4 vCPUs (AMD EPYC, Intel Xeon).", "r²SCAN relaxation, 128 runs (165 atoms): 99 to 1,020 s each on 16 vCPUs (AMD EPYC, Intel Xeon).", "HSE06 single point, 3 runs (165 atoms): 383 to 416 s each on 16 vCPUs (AMD EPYC)."]}